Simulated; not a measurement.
{"conductor": "Mo3Si (A15)", "space_group": "Pm-3n (223)", "shape": "a free-standing (100) film with both faces ending in Mo and Si", "atoms_in_the_bare_cut's_repeat": "Mo5Si2", "nominal_thickness_nm_at_r²SCAN's_lattice": 0.43, "series": ["The (100) films of Mo3Si (A15) with both faces ending in Mo and Si"], "about": "The ballistic conductance counts the channels that are open along the current, with the atoms at rest. It's the most that this perfect periodic structure could pass, with ideal contacts, and isn't a resistivity: a real line conducts far less once it's longer than a mean free path, and roughness can scatter its surface's states most.", "method": "Plane-wave PAW DFT in VASP, in r²SCAN, PBEsol and RPBE, at 450 eV, with the datasets Si and Mo_pv, about 15 Å of vacuum and no dipole correction. The structure is r²SCAN's, and in PBEsol and RPBE it's scaled evenly to that method's own bulk volume, without being relaxed again. The self-consistent run, which gives the work function, has a Gaussian smearing of 0.06 eV, and k-points that span 60 Å or more. In its fixed potential we took the bands and their slopes at 471 k-points in r²SCAN, on a mesh that is 3 times as fine near the Fermi level. Our own script then continued each level linearly across its cell of that mesh, found the chemical potential at 300 K, and averaged the number of open channels over the electrons' energies. The bulk's values are calculated likewise, along the same direction. The nominal thickness is that of a layer that holds the conductor's atoms at the bulk's mean volume for an atom. The excess energy is at 0 K, over as much of the bulk crystal as its atoms make, with the rest as diamond Si. That is a lower bound, as the conductor may form a richer compound before it can stand beside that element. 1 fΩ m² is 10⁻¹⁵ Ω m², and one quantum is 77.5 µS.", "structure_found_by": "It's a flat cut through the crystal. It keeps r²SCAN's bulk lattice along its plane, in the shortest repeat. PBEsol relaxed all its atoms, both as cut and from a shaken start with no symmetry. The shaken one ended no lower, to within 4 meV, so r²SCAN then relaxed the other. Longer repeats and other packings weren't searched, so it needn't be the lowest form, and a real film might reconstruct or break up. r²SCAN's relaxation has 0.1 eV of smearing, and k-points that span 40 Å or more. With those it also tried a start with parallel moments and one with mixed signs. The cell is 0.045 eV lower with moments, so it was relaxed again with them, and the other methods start from those. Each method's final run also started from larger moments, whose state is taken, with no further relaxation, if it's over 3 meV lower. Another magnetic order may be lower still.", "tests": "Our sums gave free electrons' exact conductance within 1% in one, two and three dimensions, but they can miscount at a node or a small gap, usually upwards, unless the mesh there is very fine. Several metals' bulk conductances are within about 1% of those that a second code, our DFT code, gave by another method, and CoSi's and CuAl2's within 3%. A finer mesh moved most tested bulks' by at most about 1%. In seven films, of Cu, Ru, Mo, NiAl, MoP, CoSi and NbAs, a cutoff of 600 eV, 5 Å more vacuum, denser k-points or a finer mesh for the bands moved r²SCAN's conductance by at most 1.1%, its excess energy by 0.4% and its work function by 0.03 eV (0.7%). ", "lab_check": "The conductance hasn't been checked against measurements. The work functions missed our check, on 24 clean faces of ten elements, in films of 1.5 nm or more, against Derry, Kern and Worth's recommended values (as arXiv:1902.07811 quotes them). On average r²SCAN's were 0.28 eV (5.9%) off, PBEsol's 0.20 eV (4.2%) and RPBE's 0.41 eV (8.7%), mostly too low, where our mark was 5%. Their changes between faces were 38 to 43% off, against a mark of 35%, though about 89% had the right sign.", "doubts": ["Some of these results are doubtful; see the notes after them."], "results": {"r²SCAN": {"ballistic_conductance_along": {"[010]": {"in_quanta_of_2e2_over_h_per_nm_of_width": 4.96, "per_area_of_the_cross_section_per_fOhm_m2": 0.898, "the_bulk's_per_fOhm_m2": 0.826, "over_the_bulk's": 1.09, "quanta_with_the_chemical_potential_shifted_by_eV": {"-0.2": 5.09, "-0.1": 4.89, "+0.1": 5.08, "+0.2": 5.41}, "percent_in_the_up_spin": 43, "conductivity_over_the_bulk's_if_all_states_had_one_lifetime": 0.907}, "[001]": {"in_quanta_of_2e2_over_h_per_nm_of_width": 4.96, "per_area_of_the_cross_section_per_fOhm_m2": 0.898, "the_bulk's_per_fOhm_m2": 0.826, "over_the_bulk's": 1.09, "quanta_with_the_chemical_potential_shifted_by_eV": {"-0.2": 5.09, "-0.1": 4.89, "+0.1": 5.08, "+0.2": 5.41}, "percent_in_the_up_spin": 43, "conductivity_over_the_bulk's_if_all_states_had_one_lifetime": 0.907}}, "density_of_states_at_the_chemical_potential_per_eV_and_atom_of_the_conductor": 0.649, "the_bulk's_density_of_states": 0.44, "work_function_eV": 4.64, "excess_energy_eV_per_atom": 1.131, "excess_energy_per_nominal_surface_J_m2": 2.65, "moments_in_the_atoms'_spheres_muB": {"least": -0.1, "most": 0.25, "sum": 0.88}}, "PBEsol": {"lengths_scaled_by": 0.9942, "ballistic_conductance_along": {"[010]": {"in_quanta_of_2e2_over_h_per_nm_of_width": 5.54, "per_area_of_the_cross_section_per_fOhm_m2": 1.01, "the_bulk's_per_fOhm_m2": 0.81, "over_the_bulk's": 1.25, "quanta_with_the_chemical_potential_shifted_by_eV": {"-0.2": 5.53, "-0.1": 5.6, "+0.1": 5.2, "+0.2": 5.27}, "percent_in_the_up_spin": 48, "conductivity_over_the_bulk's_if_all_states_had_one_lifetime": 0.857}, "[001]": {"in_quanta_of_2e2_over_h_per_nm_of_width": 5.54, "per_area_of_the_cross_section_per_fOhm_m2": 1.01, "the_bulk's_per_fOhm_m2": 0.81, "over_the_bulk's": 1.25, "quanta_with_the_chemical_potential_shifted_by_eV": {"-0.2": 5.53, "-0.1": 5.6, "+0.1": 5.2, "+0.2": 5.27}, "percent_in_the_up_spin": 48, "conductivity_over_the_bulk's_if_all_states_had_one_lifetime": 0.857}}, "density_of_states_at_the_chemical_potential_per_eV_and_atom_of_the_conductor": 1.08, "the_bulk's_density_of_states": 0.448, "work_function_eV": 4.75, "excess_energy_eV_per_atom": 1.178, "excess_energy_per_nominal_surface_J_m2": 2.8, "moments_in_the_atoms'_spheres_muB": {"least": 0.0, "most": 0.14, "sum": 0.56}}, "RPBE": {"lengths_scaled_by": 1.0074, "ballistic_conductance_along": {"[010]": {"in_quanta_of_2e2_over_h_per_nm_of_width": 5.09, "per_area_of_the_cross_section_per_fOhm_m2": 0.916, "the_bulk's_per_fOhm_m2": 0.804, "over_the_bulk's": 1.14, "quanta_with_the_chemical_potential_shifted_by_eV": {"-0.2": 5.26, "-0.1": 5.34, "+0.1": 5.11, "+0.2": 5.41}, "percent_in_the_up_spin": 44, "conductivity_over_the_bulk's_if_all_states_had_one_lifetime": 0.908}, "[001]": {"in_quanta_of_2e2_over_h_per_nm_of_width": 5.09, "per_area_of_the_cross_section_per_fOhm_m2": 0.916, "the_bulk's_per_fOhm_m2": 0.804, "over_the_bulk's": 1.14, "quanta_with_the_chemical_potential_shifted_by_eV": {"-0.2": 5.26, "-0.1": 5.34, "+0.1": 5.11, "+0.2": 5.41}, "percent_in_the_up_spin": 44, "conductivity_over_the_bulk's_if_all_states_had_one_lifetime": 0.908}}, "density_of_states_at_the_chemical_potential_per_eV_and_atom_of_the_conductor": 0.819, "the_bulk's_density_of_states": 0.475, "work_function_eV": 4.5, "excess_energy_eV_per_atom": 1.008, "excess_energy_per_nominal_surface_J_m2": 2.33, "moments_in_the_atoms'_spheres_muB": {"least": -0.04, "most": 0.2, "sum": 0.74}}, "PBEsol+SOC": {"no_result": "It's magnetic in PBEsol, and we added spin–orbit coupling only where there are no moments."}}, "agreement_on_the_conductance_per_area": {"[010]": {"range_across_methods_as_percent_of_their_mean": 12, "it_is": "above the bulk's in every method"}, "[001]": {"range_across_methods_as_percent_of_their_mean": 12, "it_is": "above the bulk's in every method"}}, "inside_the_film": {"about": "In r²SCAN.", "layers": 3, "spacings_of_the_top_layers_in_the_bulk_and_here_A": [[1.222, 1.132], [1.222, 1.132]]}, "structure_in_r²SCAN": {"repeat_A": [[4.8891, 0.0, 0.0], [0.0, 4.8891, 0.0]], "currents'_directions": {"[010]": [1.0, 0.0, 0.0], "[001]": [0.0, 1.0, 0.0]}, "atoms_A": [["Mo", 2.445, 3.667, 7.639], ["Mo", 2.445, 6.111, 7.639], ["Si", 4.889, 4.889, 7.425], ["Mo", 4.889, 2.445, 8.7], ["Mo", 6.112, 4.889, 9.761], ["Mo", 3.666, 4.889, 9.761], ["Si", 2.445, 2.445, 9.975]], "their_moments_muB": [0.25, 0.25, -0.01, -0.11, 0.25, 0.25, -0.01]}, "notes_on_the_results": {"doubts": ["It has moments in r²SCAN, unlike the bulk in these runs. r²SCAN tends to overestimate a metal's moments, so they may be too large or spurious."]}, "run_times": ["r²SCAN relaxation of a bulk crystal, in VASP, 4 runs (2 to 8 atoms): 14 to 105 s each on 16 vCPUs (AMD EPYC, Intel Xeon).", "r²SCAN bands of a bulk crystal, in VASP (8 atoms): 217 s on 32 vCPUs (Intel Xeon).", "PBEsol relaxation of a bulk crystal, in VASP, 4 runs (2 to 8 atoms): 5 to 57 s each on 16 vCPUs (AMD EPYC, Intel Xeon).", "PBEsol bands of a bulk crystal, in VASP (8 atoms): 180 s on 32 vCPUs (AMD EPYC).", "RPBE relaxation of a bulk crystal, in VASP, 4 runs (2 to 8 atoms): 10 to 67 s each on 16 vCPUs (AMD EPYC, Intel Xeon).", "RPBE bands of a bulk crystal, in VASP (8 atoms): 150 s on 32 vCPUs (AMD EPYC).", "PBEsol bands with spin–orbit coupling of a bulk crystal, in VASP (8 atoms): 660 s on 32 vCPUs (AMD EPYC).", "PBEsol relaxation of a film, in VASP, 2 runs (7 atoms): 112 to 151 s each on 16 vCPUs (AMD EPYC).", "r²SCAN relaxation of a film, in VASP, 2 runs (7 atoms): 133 to 330 s each on 16 vCPUs (AMD EPYC).", "r²SCAN single point of a film, in VASP, 3 runs (7 atoms): 253 to 402 s each on 16 vCPUs (AMD EPYC, Intel Xeon).", "r²SCAN bands of a film, in VASP (7 atoms): 5,909 s on 16 vCPUs (AMD EPYC).", "r²SCAN single point of a bulk crystal, in VASP, 2 runs (2 to 8 atoms): 27 to 577 s each on 16 vCPUs (AMD EPYC).", "PBEsol bands of a film, in VASP (7 atoms): 1,615 s on 16 vCPUs (AMD EPYC).", "PBEsol single point of a film, in VASP (7 atoms): 162 s on 16 vCPUs (Intel Xeon).", "PBEsol single point of a bulk crystal, in VASP, 2 runs (2 to 8 atoms): 9 to 107 s each on 16 vCPUs (AMD EPYC, Intel Xeon).", "RPBE bands of a film, in VASP (7 atoms): 2,154 s on 16 vCPUs (Intel Xeon).", "RPBE single point of a film, in VASP (7 atoms): 203 s on 16 vCPUs (AMD EPYC).", "RPBE single point of a bulk crystal, in VASP, 2 runs (2 to 8 atoms): 9 to 82 s each on 16 vCPUs (AMD EPYC, Intel Xeon)."]}